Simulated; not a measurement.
{"series": "A molecule breaks one of a surface atom's bonds (the etchant: HF; the proton's relay: H₂O; the surface: β-Si₃N₄(0001) with 6.0 NH₂ and 6.0 NH per nm²; the site: 1; the atom's end groups at first: F; the kind of bond: one to the solid; the earlier steps' gas: HF)", "what_changes": "the number of earlier steps on that atom, and where an atom has unlike bonds the one that breaks", "about": "These values are gathered from the members' own records, and the series may have further members that aren't given here. A pair of members is compared in the methods that have both. The methods disagree on it if two put it in opposite orders, each by more than any stated margin, and it's otherwise too close to tell if one is within that margin. Signs are counted likewise. A percentage is null where the mean size is within the margin. Agreement between methods doesn't show that they're right.", "quantities": [{"quantity": "the barrier from the lowest earlier minimum on the surface to the saddle, in eV", "methods_and_checks": [{"for": ["0, (*N)₂(*NH)SiF, bond to *N (a back bond)", "0, (*N)₂(*NH)SiF, bond to *NH (a back bond)"], "about": "Plane-wave PAW DFT on slabs in the DFT code, with no zero-point terms. A learned potential proposed the structures, r²SCAN+rVV10 converged them, and any other method is a single point on those. Where 17 saddles from the same search were set against experiments, mostly for small molecules on silicon and metals, r²SCAN+rVV10's energy from the gas was off by 0.38 eV on average (70% of their mean size), and too low in 16. Against seven measured activation energies of eliminations from silanes, halodisilanes and germanes in the gas, r²SCAN+rVV10 with zero-point terms was off by 0.18 eV on average (8%), and missed our mark on the changes between like reactions (0.28 eV off, or about 100% of their mean size). On those molecules ωB97M-V (7%) and CCSD(T) (5%) met our marks. The highest step of one atom's removal didn't predict the measured activation energies of eight whole etches of Si and SiO₂, and missed our mark. Three of those, all by halogens or their atoms, had a stage for which no path to a stable product was found, and the other five were off by 0.8 eV on average (about 80%). RPBE has no dispersion term, so can put a state that dispersion binds, as it does a large adsorbed molecule, far too high. The methods' agreement is therefore also counted without it. A value “on a cluster” is a hybrid's on the slab, corrected to the named method on a cluster that is cut from it, and so isn't independent of that hybrid's."}, {"for": ["1, (*N)₂SiF₂, bond to *N (a back bond)", "2, (*N)SiF₃, bond to *N (a back bond)"], "about": "Plane-wave PAW DFT on slabs in the DFT code, with no zero-point terms. A learned potential proposed the structures, r²SCAN+rVV10 converged them, and any other method is a single point on those. Where 17 saddles from the same search were set against experiments, mostly for small molecules on silicon and metals, r²SCAN+rVV10's energy from the gas was off by 0.38 eV on average (70% of their mean size), and too low in 16. Against seven measured activation energies of eliminations from silanes, halodisilanes and germanes in the gas, r²SCAN+rVV10 with zero-point terms was off by 0.18 eV on average (8%), and missed our mark on the changes between like reactions (0.28 eV off, or about 100% of their mean size). On those molecules ωB97M-V (7%) and CCSD(T) (5%) met our marks. The highest step of one atom's removal didn't predict the measured activation energies of eight whole etches of Si and SiO₂, and missed our mark. Three of those, all by halogens or their atoms, had a stage for which no path to a stable product was found, and the other five were off by 0.8 eV on average (about 80%). RPBE has no dispersion term, so can put a state that dispersion binds, as it does a large adsorbed molecule, far too high. The methods' agreement is therefore also counted without it."}], "members": [{"member": "0, (*N)₂(*NH)SiF, bond to *N (a back bond)", "note": "Only a later part of the step has a saddle."}, {"member": "0, (*N)₂(*NH)SiF, bond to *NH (a back bond)", "note": "Its own record lists a doubt. The bond may stay as a dative one, so this is an addition across it.", "r²SCAN+rVV10": 1.49, "CCSD(T) on a cluster": 1.69, "HSE06-D3(BJ)": 1.57, "rev-vdW-DF2": 1.42, "RPBE": 1.49, "ωB97M-V": 1.62}, {"member": "1, (*N)₂SiF₂, bond to *N (a back bond)", "note": "Its own record lists a doubt. In its adsorbed complex a proton is shared or has passed to a base.", "r²SCAN+rVV10": 1.25, "HSE06-D3(BJ)": 1.3, "rev-vdW-DF2": 1.31, "RPBE": 1.58, "ωB97M-V": 1.18}, {"member": "2, (*N)SiF₃, bond to *N (a back bond)", "note": "Its own record lists a doubt. In its adsorbed complex a proton is shared or has passed to a base. It counts from a form of the surface 0.13 eV below the prepared one. The path's start lies 0.58 eV above the adsorbed complex. No path up to it was converged, so a higher saddle may lie there. A proton is held on the way by the surface's own N, so the surface helps this path as a base or a relay would. By the path's start the Si has swapped its dative NH₂ (N148 for N139). The water passes its proton to a third NH₂, which delivers it at saddle 2. ", "r²SCAN+rVV10": 0.9, "HSE06-D3(BJ)": 0.87, "rev-vdW-DF2": 0.88, "RPBE": 0.8, "ωB97M-V": 0.97}], "agreement": {"margin": 0.03, "all methods but CCSD(T) on a cluster and RPBE": {"on_each_member's_sign": {"agree": 3, "disagree": 0}, "on_each_pair's_order": {"agree": 3, "disagree": 0}}, "all methods": {"on_each_member's_sign": {"agree": 3, "disagree": 0}, "on_each_pair's_order": {"agree": 2, "disagree": 1}}, "HSE06-D3(BJ) against r²SCAN+rVV10": {"on_each_member's_sign": {"agree": 3, "disagree": 0}, "on_each_pair's_order": {"agree": 3, "disagree": 0}, "mean_difference": 0.0333, "mean_absolute_difference_as_percent_of_the_mean_size": 4.4, "mean_absolute_difference_in_changes_between_members_as_percent_of_their_mean_size": 18.6}, "rev-vdW-DF2 against r²SCAN+rVV10": {"on_each_member's_sign": {"agree": 3, "disagree": 0}, "on_each_pair's_order": {"agree": 3, "disagree": 0}, "mean_difference": -0.01, "mean_absolute_difference_as_percent_of_the_mean_size": 4.1, "mean_absolute_difference_in_changes_between_members_as_percent_of_their_mean_size": 22.0}, "ωB97M-V against r²SCAN+rVV10": {"on_each_member's_sign": {"agree": 3, "disagree": 0}, "on_each_pair's_order": {"agree": 3, "disagree": 0}, "mean_difference": 0.0433, "mean_absolute_difference_as_percent_of_the_mean_size": 7.4, "mean_absolute_difference_in_changes_between_members_as_percent_of_their_mean_size": 33.9}, "RPBE against r²SCAN+rVV10": {"on_each_member's_sign": {"agree": 3, "disagree": 0}, "on_each_pair's_order": {"agree": 2, "disagree": 1}, "mean_difference": 0.0767, "mean_absolute_difference_as_percent_of_the_mean_size": 11.8, "mean_absolute_difference_in_changes_between_members_as_percent_of_their_mean_size": 72.9}}}, {"quantity": "the largest rise on the whole way from the reactants to the products, any desorption included, in eV", "methods_and_checks": [{"for": ["0, (*N)₂(*NH)SiF, bond to *N (a back bond)", "0, (*N)₂(*NH)SiF, bond to *NH (a back bond)"], "about": "Plane-wave PAW DFT on slabs in the DFT code, with no zero-point terms. A learned potential proposed the structures, r²SCAN+rVV10 converged them, and any other method is a single point on those. Where 17 saddles from the same search were set against experiments, mostly for small molecules on silicon and metals, r²SCAN+rVV10's energy from the gas was off by 0.38 eV on average (70% of their mean size), and too low in 16. Against seven measured activation energies of eliminations from silanes, halodisilanes and germanes in the gas, r²SCAN+rVV10 with zero-point terms was off by 0.18 eV on average (8%), and missed our mark on the changes between like reactions (0.28 eV off, or about 100% of their mean size). On those molecules ωB97M-V (7%) and CCSD(T) (5%) met our marks. The highest step of one atom's removal didn't predict the measured activation energies of eight whole etches of Si and SiO₂, and missed our mark. Three of those, all by halogens or their atoms, had a stage for which no path to a stable product was found, and the other five were off by 0.8 eV on average (about 80%). RPBE has no dispersion term, so can put a state that dispersion binds, as it does a large adsorbed molecule, far too high. The methods' agreement is therefore also counted without it. A value “on a cluster” is a hybrid's on the slab, corrected to the named method on a cluster that is cut from it, and so isn't independent of that hybrid's."}, {"for": ["1, (*N)₂SiF₂, bond to *N (a back bond)", "2, (*N)SiF₃, bond to *N (a back bond)"], "about": "Plane-wave PAW DFT on slabs in the DFT code, with no zero-point terms. A learned potential proposed the structures, r²SCAN+rVV10 converged them, and any other method is a single point on those. Where 17 saddles from the same search were set against experiments, mostly for small molecules on silicon and metals, r²SCAN+rVV10's energy from the gas was off by 0.38 eV on average (70% of their mean size), and too low in 16. Against seven measured activation energies of eliminations from silanes, halodisilanes and germanes in the gas, r²SCAN+rVV10 with zero-point terms was off by 0.18 eV on average (8%), and missed our mark on the changes between like reactions (0.28 eV off, or about 100% of their mean size). On those molecules ωB97M-V (7%) and CCSD(T) (5%) met our marks. The highest step of one atom's removal didn't predict the measured activation energies of eight whole etches of Si and SiO₂, and missed our mark. Three of those, all by halogens or their atoms, had a stage for which no path to a stable product was found, and the other five were off by 0.8 eV on average (about 80%). RPBE has no dispersion term, so can put a state that dispersion binds, as it does a large adsorbed molecule, far too high. The methods' agreement is therefore also counted without it."}], "members": [{"member": "0, (*N)₂(*NH)SiF, bond to *N (a back bond)", "note": "Only a later part of the step has a saddle."}, {"member": "0, (*N)₂(*NH)SiF, bond to *NH (a back bond)", "note": "Its own record lists a doubt. The bond may stay as a dative one, so this is an addition across it.", "r²SCAN+rVV10": 1.5, "CCSD(T) on a cluster": 1.69, "HSE06-D3(BJ)": 1.57, "rev-vdW-DF2": 1.47, "RPBE": 1.49, "ωB97M-V": 1.62}, {"member": "1, (*N)₂SiF₂, bond to *N (a back bond)", "note": "Its own record lists a doubt. In its adsorbed complex a proton is shared or has passed to a base.", "r²SCAN+rVV10": 1.25, "HSE06-D3(BJ)": 1.3, "rev-vdW-DF2": 1.31, "RPBE": 1.58, "ωB97M-V": 1.18}, {"member": "2, (*N)SiF₃, bond to *N (a back bond)", "note": "Its own record lists a doubt. In its adsorbed complex a proton is shared or has passed to a base. It counts from a form of the surface 0.13 eV below the prepared one. It includes the relay's own desorption. A proton is held on the way by the surface's own N, so the surface helps this path as a base or a relay would. By the path's start the Si has swapped its dative NH₂ (N148 for N139). The water passes its proton to a third NH₂, which delivers it at saddle 2. ", "r²SCAN+rVV10": 1.53, "HSE06-D3(BJ)": 1.41, "rev-vdW-DF2": 1.28, "RPBE": 0.8, "ωB97M-V": 1.46}], "agreement": {"margin": 0.03, "all methods but CCSD(T) on a cluster and RPBE": {"on_each_member's_sign": {"agree": 3, "disagree": 0}, "on_each_pair's_order": {"agree": 1, "disagree": 0, "too_close_to_tell": 2}}, "all methods": {"on_each_member's_sign": {"agree": 3, "disagree": 0}, "on_each_pair's_order": {"agree": 0, "disagree": 2, "too_close_to_tell": 1}}, "HSE06-D3(BJ) against r²SCAN+rVV10": {"on_each_member's_sign": {"agree": 3, "disagree": 0}, "on_each_pair's_order": {"agree": 2, "disagree": 0, "too_close_to_tell": 1}, "mean_difference": 0.0, "mean_absolute_difference_as_percent_of_the_mean_size": 5.6, "mean_absolute_difference_in_changes_between_members_as_percent_of_their_mean_size": 67.9}, "rev-vdW-DF2 against r²SCAN+rVV10": {"on_each_member's_sign": {"agree": 3, "disagree": 0}, "on_each_pair's_order": {"agree": 1, "disagree": 0, "too_close_to_tell": 2}, "mean_difference": -0.0733, "mean_absolute_difference_as_percent_of_the_mean_size": 7.9, "mean_absolute_difference_in_changes_between_members_as_percent_of_their_mean_size": 110.7}, "ωB97M-V against r²SCAN+rVV10": {"on_each_member's_sign": {"agree": 3, "disagree": 0}, "on_each_pair's_order": {"agree": 2, "disagree": 0, "too_close_to_tell": 1}, "mean_difference": -0.00667, "mean_absolute_difference_as_percent_of_the_mean_size": 6.1, "mean_absolute_difference_in_changes_between_members_as_percent_of_their_mean_size": 67.9}, "RPBE against r²SCAN+rVV10": {"on_each_member's_sign": {"agree": 3, "disagree": 0}, "on_each_pair's_order": {"agree": 0, "disagree": 2, "too_close_to_tell": 1}, "mean_difference": -0.137, "mean_absolute_difference_as_percent_of_the_mean_size": 25.0, "mean_absolute_difference_in_changes_between_members_as_percent_of_their_mean_size": 378.6}}}, {"quantity": "the saddle's energy from the gas, in eV", "methods_and_checks": [{"for": ["0, (*N)₂(*NH)SiF, bond to *N (a back bond)", "0, (*N)₂(*NH)SiF, bond to *NH (a back bond)"], "about": "Plane-wave PAW DFT on slabs in the DFT code, with no zero-point terms. A learned potential proposed the structures, r²SCAN+rVV10 converged them, and any other method is a single point on those. Where 17 saddles from the same search were set against experiments, mostly for small molecules on silicon and metals, r²SCAN+rVV10's energy from the gas was off by 0.38 eV on average (70% of their mean size), and too low in 16. Against seven measured activation energies of eliminations from silanes, halodisilanes and germanes in the gas, r²SCAN+rVV10 with zero-point terms was off by 0.18 eV on average (8%), and missed our mark on the changes between like reactions (0.28 eV off, or about 100% of their mean size). On those molecules ωB97M-V (7%) and CCSD(T) (5%) met our marks. The highest step of one atom's removal didn't predict the measured activation energies of eight whole etches of Si and SiO₂, and missed our mark. Three of those, all by halogens or their atoms, had a stage for which no path to a stable product was found, and the other five were off by 0.8 eV on average (about 80%). RPBE has no dispersion term, so can put a state that dispersion binds, as it does a large adsorbed molecule, far too high. The methods' agreement is therefore also counted without it. A value “on a cluster” is a hybrid's on the slab, corrected to the named method on a cluster that is cut from it, and so isn't independent of that hybrid's."}, {"for": ["1, (*N)₂SiF₂, bond to *N (a back bond)", "2, (*N)SiF₃, bond to *N (a back bond)"], "about": "Plane-wave PAW DFT on slabs in the DFT code, with no zero-point terms. A learned potential proposed the structures, r²SCAN+rVV10 converged them, and any other method is a single point on those. Where 17 saddles from the same search were set against experiments, mostly for small molecules on silicon and metals, r²SCAN+rVV10's energy from the gas was off by 0.38 eV on average (70% of their mean size), and too low in 16. Against seven measured activation energies of eliminations from silanes, halodisilanes and germanes in the gas, r²SCAN+rVV10 with zero-point terms was off by 0.18 eV on average (8%), and missed our mark on the changes between like reactions (0.28 eV off, or about 100% of their mean size). On those molecules ωB97M-V (7%) and CCSD(T) (5%) met our marks. The highest step of one atom's removal didn't predict the measured activation energies of eight whole etches of Si and SiO₂, and missed our mark. Three of those, all by halogens or their atoms, had a stage for which no path to a stable product was found, and the other five were off by 0.8 eV on average (about 80%). RPBE has no dispersion term, so can put a state that dispersion binds, as it does a large adsorbed molecule, far too high. The methods' agreement is therefore also counted without it."}], "members": [{"member": "0, (*N)₂(*NH)SiF, bond to *N (a back bond)", "note": "Only a later part of the step has a saddle."}, {"member": "0, (*N)₂(*NH)SiF, bond to *NH (a back bond)", "note": "Its own record lists a doubt. The bond may stay as a dative one, so this is an addition across it.", "r²SCAN+rVV10": 0.06, "CCSD(T) on a cluster": 0.49, "HSE06-D3(BJ)": 0.26, "rev-vdW-DF2": 0.14, "RPBE": 0.89, "ωB97M-V": 0.39}, {"member": "1, (*N)₂SiF₂, bond to *N (a back bond)", "note": "Its own record lists a doubt. In its adsorbed complex a proton is shared or has passed to a base.", "r²SCAN+rVV10": -0.19, "HSE06-D3(BJ)": 0.04, "rev-vdW-DF2": -0.03, "RPBE": 1.03, "ωB97M-V": -0.06}, {"member": "2, (*N)SiF₃, bond to *N (a back bond)", "note": "Its own record lists a doubt. In its adsorbed complex a proton is shared or has passed to a base. It counts from a form of the surface 0.13 eV below the prepared one. A proton is held on the way by the surface's own N, so the surface helps this path as a base or a relay would. By the path's start the Si has swapped its dative NH₂ (N148 for N139). The water passes its proton to a third NH₂, which delivers it at saddle 2. ", "r²SCAN+rVV10": -0.68, "HSE06-D3(BJ)": -0.48, "rev-vdW-DF2": -0.55, "RPBE": 0.37, "ωB97M-V": -0.37}], "agreement": {"margin": 0.03, "all methods but CCSD(T) on a cluster and RPBE": {"on_each_member's_sign": {"agree": 2, "disagree": 1}, "on_each_pair's_order": {"agree": 3, "disagree": 0}}, "all methods": {"on_each_member's_sign": {"agree": 1, "disagree": 2}, "on_each_pair's_order": {"agree": 2, "disagree": 1}}, "HSE06-D3(BJ) against r²SCAN+rVV10": {"on_each_member's_sign": {"agree": 2, "disagree": 1}, "on_each_pair's_order": {"agree": 3, "disagree": 0}, "mean_difference": 0.21, "mean_absolute_difference_as_percent_of_the_mean_size": 67.7, "mean_absolute_difference_in_changes_between_members_as_percent_of_their_mean_size": 4.1}, "rev-vdW-DF2 against r²SCAN+rVV10": {"on_each_member's_sign": {"agree": 2, "disagree": 0, "too_close_to_tell": 1}, "on_each_pair's_order": {"agree": 3, "disagree": 0}, "mean_difference": 0.123, "mean_absolute_difference_as_percent_of_the_mean_size": 39.8, "mean_absolute_difference_in_changes_between_members_as_percent_of_their_mean_size": 10.8}, "ωB97M-V against r²SCAN+rVV10": {"on_each_member's_sign": {"agree": 3, "disagree": 0}, "on_each_pair's_order": {"agree": 3, "disagree": 0}, "mean_difference": 0.257, "mean_absolute_difference_as_percent_of_the_mean_size": 82.8, "mean_absolute_difference_in_changes_between_members_as_percent_of_their_mean_size": 27.0}, "RPBE against r²SCAN+rVV10": {"on_each_member's_sign": {"agree": 1, "disagree": 2}, "on_each_pair's_order": {"agree": 2, "disagree": 1}, "mean_difference": 1.03, "mean_absolute_difference_as_percent_of_the_mean_size": 333.3, "mean_absolute_difference_in_changes_between_members_as_percent_of_their_mean_size": 52.7}}}, {"quantity": "the adsorption energy, in eV", "methods_and_checks": [{"for": ["0, (*N)₂(*NH)SiF, bond to *N (a back bond)", "0, (*N)₂(*NH)SiF, bond to *NH (a back bond)"], "about": "Plane-wave PAW DFT on slabs in the DFT code, with no zero-point terms. A learned potential proposed the structures, r²SCAN+rVV10 converged them, and any other method is a single point on those. Where 17 saddles from the same search were set against experiments, mostly for small molecules on silicon and metals, r²SCAN+rVV10's energy from the gas was off by 0.38 eV on average (70% of their mean size), and too low in 16. Against seven measured activation energies of eliminations from silanes, halodisilanes and germanes in the gas, r²SCAN+rVV10 with zero-point terms was off by 0.18 eV on average (8%), and missed our mark on the changes between like reactions (0.28 eV off, or about 100% of their mean size). On those molecules ωB97M-V (7%) and CCSD(T) (5%) met our marks. The highest step of one atom's removal didn't predict the measured activation energies of eight whole etches of Si and SiO₂, and missed our mark. Three of those, all by halogens or their atoms, had a stage for which no path to a stable product was found, and the other five were off by 0.8 eV on average (about 80%). RPBE has no dispersion term, so can put a state that dispersion binds, as it does a large adsorbed molecule, far too high. The methods' agreement is therefore also counted without it. A value “on a cluster” is a hybrid's on the slab, corrected to the named method on a cluster that is cut from it, and so isn't independent of that hybrid's."}, {"for": ["1, (*N)₂SiF₂, bond to *N (a back bond)", "2, (*N)SiF₃, bond to *N (a back bond)"], "about": "Plane-wave PAW DFT on slabs in the DFT code, with no zero-point terms. A learned potential proposed the structures, r²SCAN+rVV10 converged them, and any other method is a single point on those. Where 17 saddles from the same search were set against experiments, mostly for small molecules on silicon and metals, r²SCAN+rVV10's energy from the gas was off by 0.38 eV on average (70% of their mean size), and too low in 16. Against seven measured activation energies of eliminations from silanes, halodisilanes and germanes in the gas, r²SCAN+rVV10 with zero-point terms was off by 0.18 eV on average (8%), and missed our mark on the changes between like reactions (0.28 eV off, or about 100% of their mean size). On those molecules ωB97M-V (7%) and CCSD(T) (5%) met our marks. The highest step of one atom's removal didn't predict the measured activation energies of eight whole etches of Si and SiO₂, and missed our mark. Three of those, all by halogens or their atoms, had a stage for which no path to a stable product was found, and the other five were off by 0.8 eV on average (about 80%). RPBE has no dispersion term, so can put a state that dispersion binds, as it does a large adsorbed molecule, far too high. The methods' agreement is therefore also counted without it."}], "members": [{"member": "0, (*N)₂(*NH)SiF, bond to *N (a back bond)", "note": "Its own record lists a doubt. Its path starts with one bond already parted, for which no saddle was located.", "r²SCAN+rVV10": -1.44, "CCSD(T) on a cluster": -1.18, "HSE06-D3(BJ)": -1.31, "rev-vdW-DF2": -1.29, "RPBE": -0.6, "ωB97M-V": -1.23}, {"member": "0, (*N)₂(*NH)SiF, bond to *NH (a back bond)", "note": "Its own record lists a doubt. The bond may stay as a dative one, so this is an addition across it.", "r²SCAN+rVV10": -1.44, "CCSD(T) on a cluster": -1.2, "HSE06-D3(BJ)": -1.31, "rev-vdW-DF2": -1.29, "RPBE": -0.6, "ωB97M-V": -1.23}, {"member": "1, (*N)₂SiF₂, bond to *N (a back bond)", "note": "Its own record lists a doubt. In its adsorbed complex a proton is shared or has passed to a base.", "r²SCAN+rVV10": -1.44, "HSE06-D3(BJ)": -1.26, "rev-vdW-DF2": -1.34, "RPBE": -0.55, "ωB97M-V": -1.23}, {"member": "2, (*N)SiF₃, bond to *N (a back bond)", "note": "Its own record lists a doubt. In its adsorbed complex a proton is shared or has passed to a base. It counts from a form of the surface 0.13 eV below the prepared one.", "r²SCAN+rVV10": -1.58, "HSE06-D3(BJ)": -1.35, "rev-vdW-DF2": -1.43, "RPBE": -0.43, "ωB97M-V": -1.33}], "agreement": {"margin": 0.03, "all methods but CCSD(T) on a cluster and RPBE": {"on_each_member's_sign": {"agree": 4, "disagree": 0}, "on_each_pair's_order": {"agree": 3, "disagree": 2, "too_close_to_tell": 1}}, "all methods": {"on_each_member's_sign": {"agree": 4, "disagree": 0}, "on_each_pair's_order": {"agree": 0, "disagree": 5, "too_close_to_tell": 1}}, "HSE06-D3(BJ) against r²SCAN+rVV10": {"on_each_member's_sign": {"agree": 4, "disagree": 0}, "on_each_pair's_order": {"agree": 3, "disagree": 0, "too_close_to_tell": 3}, "mean_difference": 0.167, "mean_absolute_difference_as_percent_of_the_mean_size": 11.4, "mean_absolute_difference_in_changes_between_members_as_percent_of_their_mean_size": 83.3}, "rev-vdW-DF2 against r²SCAN+rVV10": {"on_each_member's_sign": {"agree": 4, "disagree": 0}, "on_each_pair's_order": {"agree": 3, "disagree": 0, "too_close_to_tell": 3}, "mean_difference": 0.137, "mean_absolute_difference_as_percent_of_the_mean_size": 9.3, "mean_absolute_difference_in_changes_between_members_as_percent_of_their_mean_size": 35.7}, "ωB97M-V against r²SCAN+rVV10": {"on_each_member's_sign": {"agree": 4, "disagree": 0}, "on_each_pair's_order": {"agree": 3, "disagree": 0, "too_close_to_tell": 3}, "mean_difference": 0.22, "mean_absolute_difference_as_percent_of_the_mean_size": 14.9, "mean_absolute_difference_in_changes_between_members_as_percent_of_their_mean_size": 28.6}, "RPBE against r²SCAN+rVV10": {"on_each_member's_sign": {"agree": 4, "disagree": 0}, "on_each_pair's_order": {"agree": 0, "disagree": 3, "too_close_to_tell": 3}, "mean_difference": 0.93, "mean_absolute_difference_as_percent_of_the_mean_size": 63.1, "mean_absolute_difference_in_changes_between_members_as_percent_of_their_mean_size": 233.3}, "CCSD(T) on a cluster against r²SCAN+rVV10": {"on_each_member's_sign": {"agree": 2, "disagree": 0}, "on_each_pair's_order": {"agree": 0, "disagree": 0, "too_close_to_tell": 1}, "mean_difference": 0.25, "mean_absolute_difference_as_percent_of_the_mean_size": 17.4, "mean_absolute_difference_in_changes_between_members_as_percent_of_their_mean_size": null}}}, {"quantity": "the reaction energy, in eV", "methods_and_checks": [{"for": ["0, (*N)₂(*NH)SiF, bond to *N (a back bond)", "0, (*N)₂(*NH)SiF, bond to *NH (a back bond)"], "about": "Plane-wave PAW DFT on slabs in the DFT code, with no zero-point terms. A learned potential proposed the structures, r²SCAN+rVV10 converged them, and any other method is a single point on those. Where 17 saddles from the same search were set against experiments, mostly for small molecules on silicon and metals, r²SCAN+rVV10's energy from the gas was off by 0.38 eV on average (70% of their mean size), and too low in 16. Against seven measured activation energies of eliminations from silanes, halodisilanes and germanes in the gas, r²SCAN+rVV10 with zero-point terms was off by 0.18 eV on average (8%), and missed our mark on the changes between like reactions (0.28 eV off, or about 100% of their mean size). On those molecules ωB97M-V (7%) and CCSD(T) (5%) met our marks. The highest step of one atom's removal didn't predict the measured activation energies of eight whole etches of Si and SiO₂, and missed our mark. Three of those, all by halogens or their atoms, had a stage for which no path to a stable product was found, and the other five were off by 0.8 eV on average (about 80%). RPBE has no dispersion term, so can put a state that dispersion binds, as it does a large adsorbed molecule, far too high. The methods' agreement is therefore also counted without it. A value “on a cluster” is a hybrid's on the slab, corrected to the named method on a cluster that is cut from it, and so isn't independent of that hybrid's."}, {"for": ["1, (*N)₂SiF₂, bond to *N (a back bond)", "2, (*N)SiF₃, bond to *N (a back bond)"], "about": "Plane-wave PAW DFT on slabs in the DFT code, with no zero-point terms. A learned potential proposed the structures, r²SCAN+rVV10 converged them, and any other method is a single point on those. Where 17 saddles from the same search were set against experiments, mostly for small molecules on silicon and metals, r²SCAN+rVV10's energy from the gas was off by 0.38 eV on average (70% of their mean size), and too low in 16. Against seven measured activation energies of eliminations from silanes, halodisilanes and germanes in the gas, r²SCAN+rVV10 with zero-point terms was off by 0.18 eV on average (8%), and missed our mark on the changes between like reactions (0.28 eV off, or about 100% of their mean size). On those molecules ωB97M-V (7%) and CCSD(T) (5%) met our marks. The highest step of one atom's removal didn't predict the measured activation energies of eight whole etches of Si and SiO₂, and missed our mark. Three of those, all by halogens or their atoms, had a stage for which no path to a stable product was found, and the other five were off by 0.8 eV on average (about 80%). RPBE has no dispersion term, so can put a state that dispersion binds, as it does a large adsorbed molecule, far too high. The methods' agreement is therefore also counted without it."}], "members": [{"member": "0, (*N)₂(*NH)SiF, bond to *N (a back bond)", "note": "Its own record lists a doubt. It's to the lowest product found, which is at another bond or site than the path. The path's own is +0.02 eV in r²SCAN+rVV10.", "r²SCAN+rVV10": -0.34, "CCSD(T) on a cluster": -0.2, "HSE06-D3(BJ)": -0.13, "rev-vdW-DF2": -0.18, "RPBE": 0.13, "ωB97M-V": -0.24}, {"member": "0, (*N)₂(*NH)SiF, bond to *NH (a back bond)", "note": "Its own record lists a doubt. The bond may stay as a dative one, so this is an addition across it.", "r²SCAN+rVV10": 0.07, "CCSD(T) on a cluster": 0.28, "HSE06-D3(BJ)": 0.22, "rev-vdW-DF2": 0.18, "RPBE": 0.68, "ωB97M-V": 0.22}, {"member": "1, (*N)₂SiF₂, bond to *N (a back bond)", "note": "Its own record lists a doubt. In its adsorbed complex a proton is shared or has passed to a base. It's to the lowest product found, which is at another bond or site than the path. The path's own is -0.74 eV in r²SCAN+rVV10. The lowest product also has Si85–N148 formed, and Si85–N99 parted, which its energy includes.", "r²SCAN+rVV10": -1.63, "HSE06-D3(BJ)": -1.41, "rev-vdW-DF2": -1.47, "RPBE": -1.49, "ωB97M-V": -1.59}, {"member": "2, (*N)SiF₃, bond to *N (a back bond)", "note": "Its own record lists a doubt. In its adsorbed complex a proton is shared or has passed to a base. It counts from a form of the surface 0.13 eV below the prepared one.", "r²SCAN+rVV10": -0.57, "HSE06-D3(BJ)": -0.46, "rev-vdW-DF2": -0.58, "RPBE": -1.06, "ωB97M-V": -0.48}], "agreement": {"margin": 0.03, "all methods but CCSD(T) on a cluster and RPBE": {"on_each_member's_sign": {"agree": 4, "disagree": 0}, "on_each_pair's_order": {"agree": 6, "disagree": 0}}, "all methods": {"on_each_member's_sign": {"agree": 3, "disagree": 1}, "on_each_pair's_order": {"agree": 6, "disagree": 0}}, "HSE06-D3(BJ) against r²SCAN+rVV10": {"on_each_member's_sign": {"agree": 4, "disagree": 0}, "on_each_pair's_order": {"agree": 6, "disagree": 0}, "mean_difference": 0.172, "mean_absolute_difference_as_percent_of_the_mean_size": 26.4, "mean_absolute_difference_in_changes_between_members_as_percent_of_their_mean_size": 7.3}, "rev-vdW-DF2 against r²SCAN+rVV10": {"on_each_member's_sign": {"agree": 4, "disagree": 0}, "on_each_pair's_order": {"agree": 6, "disagree": 0}, "mean_difference": 0.105, "mean_absolute_difference_as_percent_of_the_mean_size": 16.9, "mean_absolute_difference_in_changes_between_members_as_percent_of_their_mean_size": 10.5}, "ωB97M-V against r²SCAN+rVV10": {"on_each_member's_sign": {"agree": 4, "disagree": 0}, "on_each_pair's_order": {"agree": 6, "disagree": 0}, "mean_difference": 0.095, "mean_absolute_difference_as_percent_of_the_mean_size": 14.6, "mean_absolute_difference_in_changes_between_members_as_percent_of_their_mean_size": 6.4}, "RPBE against r²SCAN+rVV10": {"on_each_member's_sign": {"agree": 3, "disagree": 1}, "on_each_pair's_order": {"agree": 6, "disagree": 0}, "mean_difference": 0.182, "mean_absolute_difference_as_percent_of_the_mean_size": 65.5, "mean_absolute_difference_in_changes_between_members_as_percent_of_their_mean_size": 68.1}, "CCSD(T) on a cluster against r²SCAN+rVV10": {"on_each_member's_sign": {"agree": 2, "disagree": 0}, "on_each_pair's_order": {"agree": 1, "disagree": 0}, "mean_difference": 0.175, "mean_absolute_difference_as_percent_of_the_mean_size": 85.4, "mean_absolute_difference_in_changes_between_members_as_percent_of_their_mean_size": 17.1}}}]}